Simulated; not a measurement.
{"formula": "C10H11BrClNO3", "space_group": "P2_1", "property": "relaxed structure and formation energy", "method": {"name": "r²SCAN+rVV10", "program": "dft", "known_error": "On molecular and organic crystals with hydrogen in our tests, none with a Hubbard U, it put 14 formation energies 0.1 eV per atom below their measured enthalpies, and made volumes 5% too small, on average. Its competing phases and elements may have used any of our builds. Put on one zero, their energies agreed within 0.13 meV per atom in nine of ten, but about one magnetic run in fifty ended in another state."}, "notes": ["The hull is built from a list of measured and predicted phases of these elements, in the same method. Most of those were relaxed by a learned potential and then loosely by DFT, which in a few left the potential's cell as it was.", "The formation energy leaves out zero-point energy, which matters with so much hydrogen.", "The cohesive energy is relative to free atoms, and not to free molecules.", "An organic compound can lie far above the hull and still keep, since its bonds change only over high barriers.", "The groups are judged by their atoms' distances, and leave out bonds to metals.", "A label such as C1 counts that element's sites, in the structure's order.", "The formation energy is relative to graphite, H₂ molecules, O₂ molecules, N₂ molecules, solid Br₂ and Cl₂ molecules.", "Our list of phases has no other structure of this formula, so none was compared.", "In a crystal of molecules, the gap in r²SCAN+rVV10 was typically 35 to 45% narrower than by G₀W₀ in our tests."], "values": {"formation_energy_eV_per_atom": -0.259, "energy_above_hull_meV_per_atom": 297, "cohesive_energy_eV_per_atom": 4.66, "band_gap_eV": 3.85, "gap_is_direct": false, "least_direct_gap_eV": 3.89, "density_g_per_cm3": 1.91, "volume_Å3_per_atom": 9.95, "magnetic_order": "none", "covalent_groups_of_non_metals_per_formula_unit": {"C10H11BrClNO3": 1}, "dimensions_of_bonding": 0, "is_polar": true, "nearest_neighbours_Å": {"H–O": 0.98, "C–H": 1.08, "C–N": 1.32, "C–C": 1.39, "C–O": 1.42, "C–Cl": 1.74, "C–Br": 1.9}, "neighbours": {"C1, C3 and C4": "1 H at 1.10 Å, 1 O at 1.43 to 1.44 Å and 2 C at 1.50 to 1.53 Å", "C2": "2 H at 1.09 and 1.10 Å (108° apart), 1 O at 1.42 Å and 1 C at 1.52 Å (O–C–C 109°)", "C5 and C8": "1 H at 1.08 Å and 2 C at 1.39 Å (C–C–C 117 to 121°)", "C6": "3 C (1 at 1.39, 1 at 1.40 and 1 at 1.50 Å)", "C7": "2 H at 1.09 Å (109° apart) and 2 C at 1.52 and 1.53 Å (C–C–C 101°)", "C9": "1 N at 1.32 Å, 1 C at 1.40 Å (N–C–C 125°) and 1 Cl at 1.74 Å", "C10": "1 N at 1.32 Å, 1 C at 1.39 Å (N–C–C 124°) and 1 Br at 1.90 Å", "H1 and H4": "1 O at 0.98 to 0.99 Å, facing 1 O at 1.68 to 1.74 Å (O–H···O 165 to 172°)", "H2, H3, H5, H6, H7, H8, H9, H10 and H11": "1 C at 1.08 to 1.10 Å", "O1": "2 C at 1.44 Å (110° apart)", "O2 and O3": "1 H at 0.98 to 0.99 Å and 1 C at 1.42 to 1.43 Å", "N": "2 C at 1.32 Å (117° apart)", "Br": "1 C at 1.90 Å", "Cl": "1 C at 1.74 Å"}, "lowest_mixture_of_other_formulas": [{"formula": "(H3O)Cl·2H2O", "space_group": "Cc", "share_of_atoms": 0.407, "formation_energy_eV_per_atom": -1.036, "structure_is_from": "the Materials Project"}, {"formula": "C", "share_of_atoms": 0.37}, {"formula": "NH4Br", "space_group": "P-43m", "share_of_atoms": 0.222, "formation_energy_eV_per_atom": -0.6, "structure_is_from": "the Materials Project"}], "energy_above_that_mixture_meV_per_atom": 297}, "structure": {"cell": {"a": 8.63, "b": 6.892, "c": 9.043, "beta": 92.43}, "sites": [["C", "2a", 0.0455, 0, 0.2428], ["C", "2a", 0.1087, 0.2062, 0.2436], ["C", "2a", 0.1457, 0.8576, 0.3346], ["C", "2a", 0.1615, 0.7797, 0.0816], ["C", "2a", 0.2356, 0.9829, 0.8617], ["C", "2a", 0.2462, 0.8107, 0.942], ["C", "2a", 0.2637, 0.7966, 0.2236], ["C", "2a", 0.3222, 0.0097, 0.7376], ["C", "2a", 0.3437, 0.6697, 0.8857], ["C", "2a", 0.4192, 0.8593, 0.6992], ["H", "2a", 0.0053, 0.7223, 0.4653], ["H", "2a", 0.0742, 0.5014, 0.7207], ["H", "2a", 0.0597, 0.2832, 0.1467], ["H", "2a", 0.0806, 0.4406, 0.3672], ["H", "2a", 0.1051, 0.6371, 0.0761], ["H", "2a", 0.1591, 0.0969, 0.8973], ["H", "2a", 0.1989, 0.9263, 0.4335], ["H", "2a", 0.2355, 0.2039, 0.2359], ["H", "2a", 0.3211, 0.6613, 0.2551], ["H", "2a", 0.3158, 0.1428, 0.6743], ["H", "2a", 0.3516, 0.9091, 0.2131], ["O", "2a", 0.0444, 0.9259, 0.0943], ["O", "2a", 0.0581, 0.6913, 0.3737], ["O", "2a", 0.067, 0.2996, 0.3761], ["N", "2a", 0.4294, 0.6918, 0.7694], ["Br", "2a", 0.449, 0.3942, 0.4621], ["Cl", "2a", 0.3596, 0.4449, 0.9729]], "relaxed_in": "r²SCAN+rVV10", "before_relaxation": {"source": "a measured one from the Crystallography Open Database", "space_group": "P2_1", "cell": {"a": 8.976, "b": 6.947, "c": 9.178, "beta": 90.97}, "sites": [["C", "2a", 0.0491, 0, 0.2429], ["C", "2a", 0.1062, 0.2052, 0.2414], ["C", "2a", 0.1456, 0.8612, 0.3317], ["C", "2a", 0.1647, 0.7807, 0.0825], ["C", "2a", 0.24, 0.9819, 0.8656], ["C", "2a", 0.2495, 0.8128, 0.9439], ["C", "2a", 0.2595, 0.7984, 0.2203], ["C", "2a", 0.3248, 0.0115, 0.7428], ["C", "2a", 0.3442, 0.6756, 0.8864], ["C", "2a", 0.4186, 0.8645, 0.7037], ["H", "2a", 0.023, 0.7106, 0.4543], ["H", "2a", 0.0531, 0.5014, 0.72], ["H", "2a", 0.0598, 0.2754, 0.1616], ["H", "2a", 0.0706, 0.4129, 0.3889], ["H", "2a", 0.1183, 0.6522, 0.0819], ["H", "2a", 0.1774, 0.0788, 0.8956], ["H", "2a", 0.1919, 0.9246, 0.417], ["H", "2a", 0.214, 0.207, 0.2296], ["H", "2a", 0.3065, 0.6756, 0.2436], ["H", "2a", 0.3195, 0.1243, 0.691], ["H", "2a", 0.3356, 0.8959, 0.2093], ["O", "2a", 0.0519, 0.9265, 0.0954], ["O", "2a", 0.063, 0.6961, 0.3749], ["O", "2a", 0.0685, 0.2962, 0.3736], ["N", "2a", 0.4294, 0.6958, 0.7721], ["Br", "2a", 0.4536, 0.3986, 0.457], ["Cl", "2a", 0.3603, 0.4515, 0.9725]]}}, "measured": ["Measured at 170 K: a = 8.976 Å, b = 6.947 Å, c = 9.178 Å and β = 90.97° (Kubelka et al., Organic & biomolecular chemistry, 2013; COD 7152977). The relaxed volume is 6.1% smaller. In the measured cell, the relaxed fractional coordinates put every atom but H within 0.07 Å of its measured place, and every H within 0.31 Å. A measured place of H is often rough, above all where it was found with X-rays, which hardly see H and put it too near the atom that it is bonded to."], "notes_on_the_results": {"notes": ["DFT reaches this structure both by itself and after a learned potential has taken the relaxation's first steps. No distortion of lower symmetry was looked for, except any that an order of spins or orbitals brings, so the crystal may be unstable against one.", "Its volume ends 6% smaller than in the measured structure from which it began. The calculation leaves out thermal and zero-point expansion.", "The strongest bonds, judged by their lengths, form separate C₁₀H₁₁O₃NBrCl groups, and the shortest contact between those is H–O at 1.68 Å. Between atoms other than H it is O–O at 2.65 Å.", "No moments survive from a start with parallel spins.", "The band gap is indirect, from a point near k = (0.33, 0, 0.17) to a point near k = (0, 0.36, 0). The least direct gap lies at a point near k = (0.42, 0.33, 0). Here k is in the reciprocal axes of the conventional cell."]}, "run_times": {"relaxation_and_ground_state": ["The learned potential PET-MAD, first guess at the structure, which DFT may not use (54 atoms): 36 s on 4 vCPUs (AMD EPYC).", "r²SCAN+rVV10 single point, 2 runs (54 atoms, 16 k-points, spin-polarised): 14 to 17 s each on 16 vCPUs (AMD EPYC).", "r²SCAN+rVV10 relaxation, 5 runs (54 atoms): from 11 s (16 k-points, 2 steps) to 45 s (16 k-points, 15 steps) on 16 vCPUs (AMD EPYC), summing to 2.0 min.", "r²SCAN+rVV10 single point with band energies, 2 runs (54 atoms, 16 k-points): 20 s (bands at 27 k-points) and 31 s (bands at 56 k-points) on 16 vCPUs (AMD EPYC).", "Together these used 56 vCPU-minutes."]}}